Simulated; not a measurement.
{"formula": "CuTe2I", "space_group": "P2_1/c", "property": "one free layer's structure and bands, and the energy to peel it off the crystal", "method": {"name": "r²SCAN+rVV10, with HSE06 for the gap that is marked so", "program": "dft", "known_error": "In our tests its exfoliation energies lay within the wide scatter of measurements for three crystals and 35% under the one measurement for a fourth, the gaps of 11 monolayers were on average a fifth narrower than tunnelling spectra give on a substrate (which itself narrows them), and the ionisation energies of three dichalcogenides were within 0.15 eV of the usual values on a substrate, so that with the narrow gaps their affinities came out 0.4 to 0.6 eV too large, while wide-gap BN's ionisation energy was 1.5 eV too small. Those tests were all without HSE06."}, "notes": ["X lies along the layer's a, and Y along its b.", "The layer's other figures leave out spin–orbit coupling.", "The shortest contact between the crystal's layers is Te–I.", "The layer was relaxed with about 14 Å of vacuum between its images, keeping its symmetry, and wasn't tested for distortions or unstable vibrations. Its cell is converged to about 0.3% by its stress, with any steps made between relaxations in fixed cells.", "The space group and the ground state are the bulk crystal's, as are the sizes of the errors in the later notes, though their warnings about the method hold for the layer too.", "The remaining notes are on the crystal's structure and ground state.", "r²SCAN+rVV10 puts Cu's and Ag's filled d levels too high, so such a compound's gap is typically 0.6 to 1.1 eV too narrow, and can close."], "caution": "Some of these results are doubtful; see the notes after them.", "values": {"exfoliation_energy_meV_per_Å2": 20.1, "exfoliation_energy_meV_per_atom": 109, "layer_band_gap_eV": 1.1, "layer_gap_is_direct": false, "layer_least_direct_gap_eV": 1.38, "layer_valence_top_at": "Y", "layer_conduction_bottom_at": "Γ", "layer_band_gap_hse06_eV": 1.83, "layer_band_gap_with_spin_orbit_eV": 1.04, "layer_ionisation_energy_eV": 5.31, "layer_electron_affinity_eV": 4.2, "layer_magnetic_order": "none", "layer_thickness_between_outermost_nuclei_Å": 3.39, "layer_strain_when_freed_percent": {"least": -2.3, "greatest": 3.5}, "layer_spacing_in_the_crystal_Å": 5.78, "shortest_contact_between_layers_Å": 3.55}, "structure": {"free_layer": {"layer_group_in_its_standard_setting": "p2_122", "cell": {"a": 5.187, "b": 8.457, "gamma": 90.0}, "columns": ["element", "x", "y", "height_Å"], "atoms": [["Cu", 0.25, 0.178, 0.0], ["Cu", 0.75, 0.822, 0.0], ["Te", 0.088, 0.6517, -1.142], ["Te", 0.912, 0.3483, -1.142], ["Te", 0.412, 0.6517, 1.142], ["Te", 0.588, 0.3483, 1.142], ["I", 0.5, 0.0, -1.693], ["I", 0.0, 0.0, 1.693]], "relaxed_in": "r²SCAN+rVV10"}, "bulk_crystal": {"cell": {"a": 8.658, "b": 5.013, "c": 12.852, "beta": 115.95}, "sites": [["Cu", "4e", 0.1909, 0.1422, 0.2507], ["Te", "4e", 0.2819, 0.0076, 0.646], ["Te", "4e", 0.42, 0.7063, 0.854], ["I", "4e", 0.0936, 0.1054, 0.8896]], "relaxed_in": "r²SCAN+rVV10", "starting_structure": "a measured one from the Crystallography Open Database"}}, "ground_state": {"method": "r²SCAN+rVV10", "program": "dft", "energy_above_hull_meV_per_atom": 0, "magnetic_order": "none"}, "notes_on_the_results": {"notes": ["Where the edges lie is less sure than the gap, since other valleys may come close.", "In HSE06, by the DFT code, at the same positions and without spin–orbit coupling, the layer's gap is 1.83 eV, indirect by 0.26 eV. The crystal's gap in HSE06 is 1.46 eV.", "In the DFT code's r²SCAN+rVV10, the layer's gap is 1.04 eV with spin–orbit coupling and 1.10 eV without.", "The remaining notes are on the crystal's structure and ground state.", "Learned potentials relaxed some other structures of this formula and put them higher, and DFT didn't calculate them, so one may still be lower."]}, "run_times": {"this_property": ["r²SCAN+rVV10 single point, 12 runs (16 atoms, 96 k-points): 17 to 30 s each on 16 vCPUs (AMD EPYC), summing to 5.2 min.", "r²SCAN+rVV10 single point, 3 runs (8 atoms, cell with vacuum): from 13 s (8 k-points) to 27 s (24 k-points) on 4 vCPUs (AMD EPYC), summing to 56 s.", "r²SCAN+rVV10 relaxation in a fixed cell, 5 runs (8 atoms, 24 k-points, cell with vacuum): from 14 s (5 steps) to 20 s (8 steps) on 16 vCPUs (AMD EPYC), summing to 84 s.", "r²SCAN+rVV10 single point with band energies, 3 runs (8 atoms, cell with vacuum): from 16 s (15 k-points, bands at 23 k-points) to 22 s (12 k-points, bands at 37 k-points) on 16 vCPUs (AMD EPYC), summing to 57 s.", "r²SCAN+rVV10 single point with band energies, 3 runs (8 atoms, cell with vacuum): from 20 s (15 k-points, bands at 7 k-points) to 36 s (12 k-points, bands at 23 k-points) on 4 vCPUs (AMD EPYC), summing to 77 s.", "HSE06 single point with band energies, 2 runs: 30 s (8 atoms, 18 k-points, bands at 5 k-points) and 51 s (16 atoms, 36 k-points, bands at 7 k-points) on 32 vCPUs (AMD EPYC).", "r²SCAN+rVV10+SOC single point with band energies (8 atoms, 8 k-points, bands at 15 k-points, cell with vacuum): 30 s on 16 vCPUs (AMD EPYC).", "Together these used 3.0 vCPU-hours."]}}